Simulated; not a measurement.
{"formula": "ZrI4", "space_group": "C2/c", "property": "orbital make-up of the electronic states", "method": {"name": "r²SCAN+rVV10, with Löwdin's projections of the states", "program": "our DFT code", "known_error": "In our tests on 61 crystals, our DFT code and VASP agreed within 0.05 eV on a centre and 1 point on a share nine times in ten, but another choice of orbitals often changes a share by 10 to 60% of itself, and typically moves a centre by 0.1 eV, or by 0.3 for an early metal's d and 0.7 for a metal's p."}, "notes": ["Our DFT code projects the states on free atoms' orbitals, made orthogonal by Löwdin's method, and our own script averages over energy, so counts and shares are approximate.", "A shell's centre is the mean energy of the middle 80% of its filled states, over all its element's atoms, and its marks are the means around their 10% and 90% points. Its count includes its share of the bonds, so a formally empty shell has one too.", "Energies are from the valence-band top, and states are counted down to −17 eV. A shell may have gaps between its marks, so its centre is a mean and needn't be a level. Weight in a distant band can pull a mark far out, and the centre too.", "The shares of the highest filled and the lowest empty state are means over any states that are degenerate with them. Those within 0.3 eV can differ, since a flatter band nearby can outweigh that state.", "The rest of the states lies in shells that aren't named, such as most elements' outer s, or in no orbital, as between the atoms. Most metals' empty p shells aren't projected on, so their neighbours' counts and shares take in part of that weight.", "These states are calculated without spin–orbit coupling, which would split I 5p.", "The remaining notes are on the crystal's structure and ground state.", "The gap of a halide in r²SCAN+rVV10 is typically 25 to 35% too narrow, by our tests.", "With spin–orbit coupling a gap in r²SCAN+rVV10 is usually too narrow, so it needn't be nearer the real one than the gap without."], "caution": "The crystal's structure or ground state is in some doubt; see the notes after the results.", "values": {"filled_shells": {"Zr 4d": {"electrons_per_atom": 2.7, "centre_eV": null, "lower_mark_eV": null, "upper_mark_eV": -0.8}, "I 5p": {"electrons_per_atom": 5.2, "centre_eV": -1.62, "lower_mark_eV": -3.1, "upper_mark_eV": -0.3}}, "shares_within_0.3_eV_of_the_valence_band_top_percent": {"I 5p": 96, "Zr 4d": 3, "the rest": 1}, "shares_within_0.3_eV_of_the_conduction_band_bottom_percent": {"Zr 4d": 77, "I 5p": 19, "the rest": 4}, "shares_of_the_highest_filled_state_percent": {"I 5p": 98, "Zr 4d": 1, "the rest": 1}, "shares_of_the_lowest_empty_state_percent": {"Zr 4d": 75, "I 5p": 20, "the rest": 5}}, "structure": {"cell": {"a": 11.826, "b": 11.837, "c": 12.982, "beta": 116.33}, "sites": [["Zr", "8f", 0.078, 0.1398, 0.1247], ["I", "8f", 0.0537, 0.3681, 0.1159], ["I", "8f", 0.0639, 0.117, 0.6207], ["I", "8f", 0.1754, 0.1172, 0.3705], ["I", "8f", 0.1882, 0.3756, 0.8652]], "relaxed_in": "r²SCAN+rVV10", "starting_structure": "a calculated one from the Materials Cloud three-dimensional crystals database, as copied in the data set Massive Atomic Diversity"}, "ground_state": {"method": "r²SCAN+rVV10", "program": "our DFT code", "energy_above_hull_meV_per_atom": 0, "magnetic_order": "none"}, "notes_on_the_results": {"notes": ["Part of Zr 4d lies far down, among the s bands, which pull its lower mark down to −7.2 eV, and can pull its centre too, which comes out at −2.25 eV, so neither is given as a value.", "The remaining notes are on the crystal's structure and ground state.", "The ground state's band edges weren't searched for again with spin–orbit coupling, so its gap with that may be too wide."]}, "run_times": {"this_property": ["Our DFT code, r²SCAN+rVV10 single point with density of states (20 atoms, 48 k-points, 245-point k-mesh for the density of states): 84 s on 16 vCPUs (AMD EPYC)."]}}